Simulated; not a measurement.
{"formula": "YSF", "space_group": "P4/nmm", "property": "surface energy and band edges", "of": {"face": "(0 0 1)", "termination": "S, with Y at 0.87 Å beneath it as cut"}, "method": {"name": "r²SCAN on a slab, with HSE06 for the band edges that are marked so", "program": "dft", "known_error": "In our tests on ten faces, ionisation energies were on average 0.4 eV off in HSE06 and 0.8 in r²SCAN, and up to 1.1 and 1.7 too low (MgO), and seven faces' affinities 0.3 and 0.4 eV off on average, and up to 0.9 and 1.2; the surface energy is untested."}, "notes": ["The cut breaks 14.0 Y–S (2.86 Å) bonds per nm², for the two new faces together.", "The slab is bare and stoichiometric. A learned potential (PET-OMat) chose its cut and starting positions, from which r²SCAN relaxed it, with its middle held. A reconstruction may have been missed.", "The remaining notes are on the crystal's structure and ground state.", "The gap in r²SCAN is typically 20 to 30% too narrow, by our tests."], "caution": "The crystal's structure or ground state is in some doubt; see the notes after the results.", "structure": {"origin_choice": 2, "cell": {"a": 3.777, "c": 6.822}, "sites": [["Y", "2c", 0.25, 0.25, 0.227], ["S", "2c", 0.25, 0.25, 0.6457], ["F", "2a", 0.75, 0.25, 0]], "relaxed_in": "r²SCAN", "starting_structure": "a calculated one from the Materials Project", "slab": {"atoms": 18, "thickness_A": 20.5, "surface_cell": {"a": 3.78, "b": 3.78, "gamma": 90.0}}}, "values": {"surface_energy_J_per_m2": 0.52, "ionisation_energy_eV": 6.9, "electron_affinity_eV": 5.13, "ionisation_energy_hse06_eV": 7.25, "electron_affinity_hse06_eV": 4.97, "gap_at_face_eV": 1.77, "tensile_surface_stress_averaged_over_directions_N_per_m": 3.3, "outer_atoms_move_out_from_slab_middle_A": {"S": 0.08}}, "ground_state": {"method": "r²SCAN", "program": "dft", "energy_above_hull_meV_per_atom": 0, "magnetic_order": "none"}, "notes_on_the_results": {"notes": ["The remaining notes are on the crystal's structure and ground state.", "Only estimates put some other structures of this formula higher, so one may still be lower. They rest partly on a stored DFT result in the DFT code's r²SCAN, and partly on a structure that a learned potential relaxed, and DFT didn't."]}, "run_times": {"this_property": ["The learned potential PET-OMat, first guess at the structure, which DFT may not use (6 atoms): 7 s on 4 vCPUs (Intel Xeon).", "The learned potential PET-OMat, screening and relaxations of candidate slabs, 3 runs (at most 128 atoms): from 40 s (1 face) to 2.3 min (12 faces) on 16 vCPUs, summing to 3.6 min.", "r²SCAN relaxation in a fixed cell, 2 runs (25 k-points, cell with vacuum): 9 s (12 atoms, 4 steps) and 14 s (18 atoms, 2 steps) on 4 vCPUs (AMD EPYC).", "r²SCAN relaxation in a fixed cell, 5 runs (cell with vacuum): from 11 s (36 atoms, 15 k-points, 5 steps) to 82 s (48 atoms, 10 k-points, 10 steps) on 16 vCPUs (AMD EPYC), summing to 2.4 min.", "r²SCAN single point, 10 runs: from 6 s (6 atoms, 144 k-points) to 29 s (24 atoms, 18 k-points, cell with vacuum) on 4 vCPUs (AMD EPYC), summing to 2.0 min.", "r²SCAN single point, 4 runs (cell with vacuum): from 13 s (30 atoms, 18 k-points) to 27 s (48 atoms, 12 k-points) on 16 vCPUs (AMD EPYC), summing to 72 s.", "r²SCAN single point with band energies, 3 runs (cell with vacuum): from 10 s (18 atoms, 36 k-points, bands at 23 k-points) to 47 s (42 atoms, 18 k-points, bands at 26 k-points) on 16 vCPUs (AMD EPYC), summing to 85 s.", "r²SCAN single point with band energies, 2 runs (6 atoms, bands at 1 k-point): 5 s (108 k-points) and 5 s (64 k-points) on 4 vCPUs (AMD EPYC).", "HSE06 single point (6 atoms, 108 k-points): 7 s on 16 vCPUs (AMD EPYC).", "HSE06 single point, 3 runs (cell with vacuum): from 36 s (12 atoms, 16 k-points) to 4.1 min (30 atoms, 8 k-points) on 16 vCPUs (AMD EPYC), summing to 7.7 min.", "Together these used 4.6 vCPU-hours.", "These runs were for 4 cuts of its faces together."]}}